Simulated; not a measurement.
{"formula": "Hf", "space_group": "P6_3/mmc", "property": "sound speeds, the Debye temperature, and rough estimates of the thermal conductivity", "method": {"name": "Christoffel's equation for sound, starting from the crystal as relaxed in SCAN", "program": "VASP 6.6.1", "run_in": "SCAN", "by_quantity": ["Debye temperature, longitudinal speed of sound, transverse speed of sound: SCAN, from the elastic constants"], "in_general": "The elastic constants, from strained cells in the ground state's own method, give the speeds and the Debye temperature. Cahill's model gives the conductivity of a glass, and Slack's formula a rough one for the crystal, with no scattering calculated and the anharmonicity guessed from Poisson's ratio. In our test on 51 measured crystals, with r²SCAN's elastic constants, Slack's was typically off by a factor of 2.6, either way. The ground state's own program gives the stresses. Our own scripts fit the elastic constants to them, and apply the published formulas."}, "structure": {"cell": {"a": 3.158, "c": 4.979}, "sites": [["Hf", "2c", "1/3", "2/3", 0.25]], "relaxed_in": "SCAN", "starting_structure": "a measured one from the Crystallography Open Database"}, "values": {"longitudinal_sound_speed_of_a_polycrystal_in_km/s": 3.67, "shear_sound_speed_of_a_polycrystal_in_km/s": 1.98, "Debye_mean_of_the_sound_speeds_in_km/s": 2.21, "highest_sound_speed_in_any_direction_in_km/s": 3.81, "lowest_sound_speed_in_any_direction_in_km/s": 1.89, "acoustic_impedance_of_a_polycrystal_in_MRayl": 50.5, "Debye_temperature_from_the_elastic_constants_in_K": 236, "least_lattice_thermal_conductivity_at_300_K_by_Cahill's_model_in_W/(m_K)": 0.52, "lattice_thermal_conductivity_at_300_K_by_Slack's_formula_in_W/(m_K)": null}, "notes_on_the_results": {"notes": ["Sound, from the elastic constants by VASP's SCAN: in a polycrystal 3.67 km/s lengthwise and 1.98 in shear, from a bulk modulus of 113 GPa, a shear modulus of 54.0 GPa and a density of 13.78 g/cm³. Its acoustic impedance is 50.5 MRayl.", "The three waves' speeds in km/s are 3.68, 2.02 and 1.89 along a; 3.81, 1.89 and 1.89 along c. Over all directions they range from 1.89 to 3.81.", "Debye temperature: 236 K, from a mean speed of 2.21 km/s, which is over the single crystal's directions and weights the slowest waves most.", "Cahill's model gives 0.52 W/(m K) at 300 K for the conductivity that its lattice would have as a glass, which is roughly the least that it could have.", "In SCAN it is a metal, whose electrons carry and scatter heat, so Slack's estimate is left out."]}, "run_times": {"this_calculation": ["The learned potential PET-OMat, finite-difference Hessian to precondition DFT's relaxation, 4 runs (2 atoms): 1 to 8 s each on 4 vCPUs (AMD EPYC), summing to 18 s.", "VASP, SCAN relaxation in a fixed cell for the elastic constants, 2 runs (2 atoms, 11,492 k-points, 1 step): 65 to 79 s each on 16 vCPUs (AMD EPYC).", "VASP, SCAN relaxation in a fixed cell for the elastic constants, 2 runs (2 atoms, 11,492 k-points, 3 steps): 12 to 13 min each on 32 vCPUs (AMD EPYC).", "Together these used 14 vCPU-hours."]}}